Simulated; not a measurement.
{"material": "amorphous SiO₂/largely crystalline HfO₂ with an oxide layer of 75% Lu and 25% Rb", "family": "dipole layers between amorphous silica and largely crystalline hafnia", "design": {"dopant": "Rb", "codopant": "Lu", "share": 75}, "added_cations_1e14_per_cm2": {"Lu": 5.44, "Rb": 1.81}, "method": "Learned potentials made this structure. NEP89 quenched the two films, and PET-MAD relaxed them, and then, with every mass set to 25 u, melted the middle of the stack at 5000 K, held it at 3200 K for 4.5 ps, cooled it to 1400 K in 9 ps and then to 100 K, and relaxed it. r²SCAN at 500 eV (PAW, Γ point, dipole correction) then relaxed it for up to 12 steps, towards 0.12 eV/Å. Atoms tagged 0 stayed where the potentials put them, and those tagged 2 moved as one body. The undoped stacks' and crystalline oxides' values were calculated beforehand in the DFT code, with the same PAW files. A threshold shift is the vacuum step of a blank, which is the same stack with a layer of HfO₂, less this stack's.", "check_against_measurements": "This method missed its check: for six elements, differences between mean shifts were 0.32 V off, where 0.25 was allowed and predicting no change gives 0.44. That supports a large change's direction, and not its size. The other quantities are unchecked. No measured shift was compared for Lu. No measured shift was compared for Rb.", "limits": "There is no silicon channel, gate metal or fixed charge, and the layer was put at the interface by hand. The potentials have no explicit long-range electrostatics. PET-MAD's energies favour large dipoles more than r²SCAN's do, so it probably exaggerates differences between layers. The slab's free faces can set its gap. The melt's height is fixed by an assumed volume for each oxide, which the added thickness mostly repeats.", "note": "This is one small glass. Its step scatters from glass to glass by 0.6 to 1.2 V, depending on the layer, so only the mean of many is a prediction. A state's shares are as the DFT code divides it among the atoms, and another division would give other shares.", "zero_of_the_shifts": "The blank only adds HfO₂ to HfO₂, which should shift nothing, yet its vacuum step lies 0.26 ± 0.05 V from that of the stack with no layer, for an unknown cause. So the zero of these shifts is unsure by about that much, and those from the blank were mostly more negative than the measured ones.", "threshold_shift_of_all_cells_V": {"mean": -0.663, "standard_error": 0.092, "cells": 127, "mean_from_the_stack_with_no_layer": -0.401}, "r2SCAN": {"vacuum_step_hafnia_less_silica_eV": -1.157, "slab_gap_eV": 3.934, "highest_filled_state_shares": {"Si": 0.0, "O": 0.75, "Hf": 0.0, "Rb": 0.01, "Lu": 0.23}, "lowest_empty_state_shares": {"Si": 0.0, "O": 0.41, "Hf": 0.58, "Rb": 0.0, "Lu": 0.0}, "threshold_shift_V": -0.444, "largest_force_left_eV_per_angstrom": 0.114, "dopants": {"Lu": {"effective_coordination_number": 5.02, "oxygen_bond_angstrom": 2.177, "share_of_its_oxygens_on_Si": 0.29, "share_of_its_oxygens_on_Hf": 0.71}, "Rb": {"effective_coordination_number": 6.58, "oxygen_bond_angstrom": 3.062, "share_of_its_oxygens_on_Si": 0.47, "share_of_its_oxygens_on_Hf": 0.47}}, "Si_O_Si_bridges": 44, "oxygens_on_one_Si": 8, "O_O_bonds": 0}, "structure_from_the_learned_potentials": {"cell_angstrom": [10.5, 10.5, 29.0], "elements": "Si Si Si Si O Si O O O O O O O O Si O Si O O O O Si Si O Si O Si Si O Si O Si O O Si O O Si Si O Si O O O Si O Si O O O O O O O O Si O O O Si O O O O O O Si O O O Si O O O O Hf Hf Hf O O Hf O Hf O Hf O O Hf O O Hf Hf O O Hf Hf O O Hf Hf O O O O Hf O O Hf O Hf O O Hf O O O O O O O Hf O O O O Hf Hf O O O O O Hf Hf O O O O O O O O Hf Hf Rb O O O O O Lu O O Lu O Lu Rb O Lu Lu Lu O", "tags": "101101010100101010011001100100000010100100011100110111110010110101011110122222222111122111122121111111221112212121212212111211212211122212122222111111111111111111", "positions_angstrom": [[5.204, 9.861, 11.69], [0.029, 0.477, 6.231], [3.972, 1.947, 11.675], [1.391, 1.161, 9.941], [0.359, 4.674, 5.592], [9.285, 2.558, 11.144], [9.82, 3.483, 7.614], [8.503, 1.183, 11.657], [0.684, 6.24, 7.802], [6.799, 9.602, 11.879], [0.181, 1.954, 5.58], [3.672, 9.9, 7.884], [10.17, 7.585, 10.097], [10.15, 7.222, 5.603], [4.389, 3.878, 9.532], [7.643, 7.976, 5.681], [10.324, 6.204, 9.206], [6.54, 6.491, 7.479], [8.519, 3.264, 5.311], [4.925, 10.206, 10.133], [1.365, 8.366, 12.083], [5.299, 6.483, 8.491], [2.772, 0.63, 7.282], [4.822, 0.736, 12.451], [8.256, 10.113, 11.309], [7.267, 3.893, 7.534], [9.726, 9.904, 8.752], [1.989, 5.033, 11.173], [4.418, 3.445, 7.983], [9.18, 8.419, 6.108], [9.658, 9.838, 5.432], [4.358, 3.107, 6.412], [4.987, 6.878, 5.4], [2.139, 1.494, 8.51], [1.306, 7.285, 16.213], [1.559, 10.446, 6.44], [1.169, 8.876, 16.72], [0.732, 6.16, 6.172], [6.57, 6.749, 5.891], [5.241, 7.956, 9.108], [3.713, 6.039, 6.063], [9.44, 8.628, 7.727], [3.912, 6.239, 7.667], [4.916, 2.653, 10.48], [4.148, 9.146, 9.202], [2.913, 6.378, 11.432], [8.556, 4.02, 8.488], [9.779, 0.637, 7.676], [4.045, 1.775, 15.96], [9.848, 6.669, 12.631], [2.232, 6.563, 5.67], [0.245, 2.173, 10.497], [5.329, 5.258, 9.604], [9.383, 9.218, 12.043], [8.416, 3.216, 9.898], [10.311, 7.899, 11.743], [7.074, 5.351, 5.24], [8.817, 5.601, 8.811], [9.282, 3.486, 12.45], [9.993, 3.36, 6.003], [0.648, 5.271, 10.257], [2.612, 1.229, 11.039], [3.708, 4.437, 5.715], [0.574, 10.232, 9.668], [3.584, 1.677, 6.323], [1.559, 4.464, 12.621], [7.146, 3.866, 5.909], [2.922, 4.157, 10.152], [2.846, 8.548, 9.942], [8.414, 9.956, 9.704], [2.812, 7.988, 11.469], [5.812, 2.971, 5.679], [5.97, 0.217, 18.162], [0.712, 6.657, 23.707], [7.715, 6.657, 23.7], [4.215, 0.038, 22.229], [5.964, 2.703, 23.33], [7.714, 0.04, 22.231], [5.964, 4.173, 21.937], [9.466, 6.702, 21.744], [9.463, 2.702, 23.336], [8.665, 7.682, 18.1], [4.475, 9.213, 18.547], [7.702, 2.717, 19.374], [0.93, 9.507, 18.689], [5.965, 6.701, 21.744], [9.465, 4.174, 21.945], [4.541, 3.386, 17.176], [8.308, 4.676, 15.65], [4.072, 5.562, 20.131], [7.798, 9.515, 18.232], [7.715, 5.288, 22.226], [7.71, 3.85, 23.757], [0.757, 5.415, 20.045], [0.714, 5.29, 22.232], [7.864, 3.681, 17.447], [4.531, 2.674, 19.237], [2.614, 3.26, 17.866], [8.481, 6.551, 16.327], [2.528, 1.864, 19.495], [1.691, 1.283, 14.635], [9.258, 5.247, 17.943], [2.461, 1.454, 21.747], [2.463, 9.426, 21.946], [9.551, 1.629, 19.488], [0.805, 0.369, 20.161], [2.398, 0.442, 18.054], [0.712, 0.04, 22.232], [5.966, 1.45, 21.746], [5.826, 6.272, 19.431], [2.46, 6.705, 21.748], [7.671, 9.958, 16.341], [4.214, 5.289, 22.228], [6.094, 4.872, 17.956], [4.216, 6.655, 23.702], [1.52, 6.318, 17.577], [9.463, 9.425, 21.94], [4.215, 3.848, 23.755], [4.29, 0.204, 20.097], [5.965, 9.423, 21.94], [6.067, 1.52, 19.724], [7.764, 0.188, 20.067], [7.681, 5.711, 20.123], [0.714, 1.408, 23.707], [6.435, 2.482, 16.716], [9.522, 6.443, 19.596], [2.464, 2.702, 23.332], [9.635, 10.434, 18.296], [7.713, 9.099, 23.757], [0.711, 9.1, 23.758], [4.11, 4.664, 15.751], [9.516, 2.547, 17.545], [2.381, 6.64, 19.498], [2.463, 7.953, 23.334], [4.215, 9.097, 23.756], [0.714, 3.85, 23.76], [0.406, 7.897, 19.677], [7.714, 1.408, 23.706], [4.244, 7.054, 18.119], [4.213, 1.406, 23.701], [2.464, 4.175, 21.943], [9.463, 1.454, 21.75], [5.964, 7.951, 23.33], [9.463, 7.952, 23.33], [6.465, 4.488, 12.448], [6.687, 7.064, 15.793], [4.182, 8.646, 12.167], [4.418, 9.403, 16.5], [0.716, 2.765, 19.501], [2.729, 8.608, 19.355], [5.883, 0.501, 16.071], [0.857, 4.068, 15.391], [6.213, 8.283, 19.104], [2.611, 3.154, 14.509], [10.35, 6.865, 15.543], [4.573, 6.745, 16.035], [9.54, 1.178, 14.719], [3.841, 3.045, 12.802], [10.28, 4.919, 13.725], [0.678, 4.073, 17.511], [2.574, 0.046, 15.94], [2.614, 7.263, 15.294]]}, "structure_after_r2SCAN": {"cell_angstrom": [10.5, 10.5, 29.0], "elements": "Si Si Si Si O Si O O O O O O O O Si O Si O O O O Si Si O Si O Si Si O Si O Si O O Si O O Si Si O Si O O O Si O Si O O O O O O O O Si O O O Si O O O O O O Si O O O Si O O O O Hf Hf Hf O O Hf O Hf O Hf O O Hf O O Hf Hf O O Hf Hf O O Hf Hf O O O O Hf O O Hf O Hf O O Hf O O O O O O O Hf O O O O Hf Hf O O O O O Hf Hf O O O O O O O O Hf Hf Rb O O O O O Lu O O Lu O Lu Rb O Lu Lu Lu O", "tags": "101101010100101010011001100100000010100100011100110111110010110101011110122222222111122111122121111111221112212121212212111211212211122212122222111111111111111111", "positions_angstrom": [[5.163, 9.866, 11.705], [0.029, 0.477, 6.231], [3.98, 1.974, 11.616], [1.377, 1.168, 9.937], [0.359, 4.674, 5.592], [9.221, 2.527, 11.078], [9.82, 3.483, 7.614], [8.414, 1.181, 11.604], [0.684, 6.24, 7.802], [6.755, 9.594, 11.86], [0.181, 1.954, 5.58], [3.672, 9.9, 7.884], [10.176, 7.678, 9.973], [10.15, 7.222, 5.603], [4.422, 3.874, 9.518], [7.643, 7.976, 5.681], [10.301, 6.249, 9.168], [6.54, 6.491, 7.479], [8.519, 3.264, 5.311], [4.884, 10.216, 10.158], [1.286, 8.321, 12.04], [5.299, 6.483, 8.491], [2.772, 0.63, 7.282], [4.797, 0.753, 12.496], [8.199, 10.117, 11.262], [7.267, 3.893, 7.534], [9.726, 9.904, 8.752], [2.003, 5.076, 11.059], [4.418, 3.445, 7.983], [9.18, 8.419, 6.108], [9.658, 9.838, 5.432], [4.358, 3.107, 6.412], [4.987, 6.878, 5.4], [2.139, 1.494, 8.51], [1.175, 7.618, 15.549], [1.559, 10.446, 6.44], [1.019, 9.214, 16.016], [0.732, 6.16, 6.172], [6.57, 6.749, 5.891], [5.219, 7.956, 9.121], [3.713, 6.039, 6.063], [9.44, 8.628, 7.727], [3.912, 6.239, 7.667], [4.932, 2.598, 10.399], [4.13, 9.15, 9.209], [2.942, 6.396, 11.378], [8.556, 4.02, 8.488], [9.779, 0.637, 7.676], [3.914, 2.072, 15.462], [9.586, 6.686, 12.326], [2.232, 6.563, 5.67], [0.207, 2.161, 10.48], [5.352, 5.257, 9.6], [9.363, 9.274, 11.988], [8.368, 3.166, 9.837], [10.233, 7.939, 11.62], [7.074, 5.351, 5.24], [8.817, 5.601, 8.811], [9.176, 3.471, 12.351], [9.993, 3.36, 6.003], [0.656, 5.338, 10.192], [2.614, 1.238, 11.024], [3.708, 4.437, 5.715], [0.566, 10.238, 9.67], [3.584, 1.677, 6.323], [1.497, 4.509, 12.463], [7.146, 3.866, 5.909], [2.935, 4.174, 10.079], [2.819, 8.585, 9.952], [8.378, 9.958, 9.662], [2.761, 7.995, 11.465], [5.812, 2.971, 5.679], [5.836, 0.585, 17.41], [0.584, 6.996, 22.994], [7.587, 6.996, 22.987], [4.087, 0.377, 21.516], [5.836, 3.042, 22.617], [7.586, 0.379, 21.518], [5.836, 4.512, 21.224], [9.338, 7.041, 21.031], [9.335, 3.042, 22.624], [8.529, 8.053, 17.4], [4.362, 9.569, 17.812], [7.568, 3.042, 18.686], [0.801, 9.84, 17.988], [5.837, 7.04, 21.031], [9.337, 4.513, 21.233], [4.482, 3.729, 16.568], [8.222, 5.011, 14.96], [3.96, 5.917, 19.424], [7.656, 9.879, 17.499], [7.587, 5.627, 21.514], [7.582, 4.19, 23.044], [0.618, 5.748, 19.292], [0.587, 5.629, 21.52], [7.764, 4.017, 16.782], [4.454, 3.028, 18.606], [2.538, 3.605, 17.263], [8.341, 6.912, 15.648], [2.457, 2.164, 18.799], [1.594, 1.549, 14.015], [9.09, 5.621, 17.265], [2.333, 1.793, 21.034], [2.335, 9.765, 21.233], [9.434, 1.94, 18.805], [0.66, 0.67, 19.46], [2.294, 0.736, 17.36], [0.584, 0.38, 21.52], [5.838, 1.79, 21.034], [5.713, 6.635, 18.744], [2.332, 7.044, 21.036], [7.499, 10.244, 15.605], [4.086, 5.628, 21.515], [6.018, 5.19, 17.313], [4.088, 6.994, 22.99], [1.414, 6.693, 16.919], [9.335, 9.764, 21.228], [4.087, 4.187, 23.042], [4.166, 0.544, 19.381], [5.837, 9.762, 21.227], [5.96, 1.835, 19.02], [7.648, 0.515, 19.355], [7.559, 6.074, 19.431], [0.586, 1.747, 22.995], [6.37, 2.847, 15.94], [9.385, 6.83, 18.899], [2.336, 3.041, 22.62], [9.504, 10.779, 17.557], [7.585, 9.438, 23.044], [0.583, 9.439, 23.045], [4.015, 5.02, 15.176], [9.42, 2.915, 16.948], [2.277, 7.014, 18.812], [2.335, 8.292, 22.621], [4.087, 9.436, 23.044], [0.586, 4.19, 23.047], [0.302, 8.247, 19.004], [7.586, 1.747, 22.993], [4.141, 7.412, 17.429], [4.085, 1.745, 22.989], [2.336, 4.514, 21.231], [9.336, 1.793, 21.037], [5.836, 8.29, 22.617], [9.335, 8.291, 22.617], [6.333, 4.794, 12.663], [6.546, 7.339, 15.056], [4.118, 8.675, 12.198], [4.354, 9.672, 15.754], [0.624, 3.052, 18.902], [2.619, 8.961, 18.635], [5.744, 0.866, 15.244], [0.728, 4.336, 15.08], [6.095, 8.647, 18.394], [2.447, 3.45, 14.165], [10.219, 7.193, 14.927], [4.427, 7.138, 15.335], [9.505, 1.282, 14.436], [3.91, 3.162, 12.644], [10.07, 5.006, 13.478], [0.577, 4.451, 17.14], [2.487, 0.279, 15.247], [2.461, 7.594, 14.602]]}, "run_times": ["melt and quench of 2 cells with the learned potential PET-MAD, 64 runs (162 atoms): 2,003 to 5,338 s each on 4 vCPUs (AMD EPYC, Intel Xeon).", "r²SCAN relaxation, 128 runs (162 atoms): 145 to 901 s each on 16 vCPUs (AMD EPYC, Intel Xeon).", "HSE06 single point, 4 runs (162 atoms): 586 to 920 s each on 16 vCPUs (AMD EPYC, Intel Xeon)."]}